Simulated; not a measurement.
{"formula": "Mn6O7F5", "space_group": "P1", "property": "a calculation that gave no result", "of": {"calculation": "magnetocrystalline anisotropy", "settings": {"functional": "r2SCAN", "self-consistent": false}}, "method": {"name": "magnetocrystalline anisotropy, for the crystal as relaxed in r²SCAN+U (U = 1.7 eV on Mn)", "program": "dft"}, "notes": ["The remaining notes are on the crystal's structure and ground state.", "In our tests on oxides, the gap in r²SCAN with a U missed measured ones by 0.5 eV on average, and was about as often too wide as too narrow.", "r²SCAN+U can choose the wrong magnetic order, or give one to a crystal that really has none."], "structure": {"cell": {"a": 4.691, "b": 5.556, "c": 7.595, "alpha": 83.97, "beta": 85.81, "gamma": 84.75}, "sites": [["Mn", "1a", 0, 0, 0], ["Mn", "1a", 0.0004, 0.6592, 0.352], ["Mn", "1a", 0.5036, 0.5034, 0.0156], ["Mn", "1a", 0.5356, 0.8453, 0.6894], ["Mn", "1a", 0.5449, 0.1863, 0.3419], ["Mn", "1a", 0.9811, 0.3467, 0.6824], ["O", "1a", 0.3176, 0.4631, 0.2481], ["O", "1a", 0.3254, 0.81, 0.9119], ["O", "1a", 0.7006, 0.8757, 0.4501], ["O", "1a", 0.7024, 0.2037, 0.1071], ["O", "1a", 0.7129, 0.5446, 0.7875], ["O", "1a", 0.8321, 0.0676, 0.7743], ["O", "1a", 0.83, 0.3829, 0.4677], ["F", "1a", 0.1746, 0.9505, 0.2374], ["F", "1a", 0.2013, 0.3141, 0.8904], ["F", "1a", 0.2034, 0.623, 0.598], ["F", "1a", 0.3138, 0.1483, 0.5782], ["F", "1a", 0.8154, 0.6955, 0.1126]], "relaxed_in": "r²SCAN+U (U = 1.7 eV on Mn)", "starting_structure": "a calculated one from the Materials Project"}, "ground_state": {"method": "r²SCAN+U", "program": "dft", "energy_above_hull_meV_per_atom": 44, "magnetic_order": "ferrimagnetic"}, "notes_on_the_results": {"notes": ["The anisotropy is not settled, since the spins' response to spin–orbit coupling comes out unstable. An unstable response may be the method's fault, or the calculated collinear order may be no minimum.", "The remaining notes are on the crystal's structure and ground state.", "Another structure of this formula, one from the Materials Project in space group Cm, lies 18 meV per atom below the crystal."]}, "run_times": {"this_calculation": ["r²SCAN single point with force-theorem magnetic anisotropy, stopped by an error, 3 runs (18 atoms, 84 k-points, spin-polarised): 1.7 to 3.2 min each on 16 vCPUs, summing to 6.7 min."]}}